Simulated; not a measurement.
{"formula": "CaYAu4Zn2", "space_group": "P4/mmm", "property": "orbital make-up of the electronic states", "method": {"name": "r²SCAN, with Löwdin's projections of the states", "program": "our DFT code", "known_error": "In our tests on 61 crystals, our DFT code and VASP agreed within 0.05 eV on a centre and 1 point on a share nine times in ten, but another choice of orbitals often changes a share by 10 to 60% of itself, and typically moves a centre by 0.1 eV, or by 0.3 for an early metal's d and 0.7 for a metal's p."}, "notes": ["Our DFT code projects the states on free atoms' orbitals, made orthogonal by Löwdin's method, and our own script averages over energy, so counts and shares are approximate.", "A shell's centre is the mean energy of the middle 80% of its filled states, over all its element's atoms, and its marks are the means around their 10% and 90% points. Its count includes its share of the bonds, so a formally empty shell has one too.", "In our tests against measurement (in arXiv:1505.05245 and arXiv:2007.11150), r²SCAN put the d states of Zn and Cd 1.6 to 3.2 eV too high.", "Energies are from the Fermi level, and states are counted down to −12 eV, or −17 for Y 4d and Zn 3d. A shell may have gaps between its marks, so its centre is a mean and needn't be a level. Weight in a distant band can pull a mark far out, and the centre too.", "Densities of states are of both spins, and are converged to about 5%, except beside narrow peaks and in dips. Those at the Fermi level are averaged over about 0.1 eV, so beside a steep edge they take in its tail.", "The empty d shell of Ca is projected on for the shares, and not for the counts.", "The d shells of Ca and Y are wide enough to take in part of the neighbours' states, so their weight in the filled states and at the Fermi level can be too high.", "These states are calculated without spin–orbit coupling, which would split Au 5d."], "caution": "Some of these results are doubtful; see the notes after them.", "structure": {"cell": {"a": 4.795, "c": 6.791}, "sites": [["Ca", "1a", 0, 0, 0], ["Y", "1d", 0.5, 0.5, 0.5], ["Au", "4i", 0, 0.5, 0.2512], ["Zn", "1b", 0, 0, 0.5], ["Zn", "1c", 0.5, 0.5, 0]], "relaxed_in": "r²SCAN", "starting_structure": "a calculated one from the Open Quantum Materials Database"}, "values": {"filled_shells": {"Y 4d": {"electrons_per_atom": 2.5, "centre_eV": -3.07, "lower_mark_eV": -6.1, "upper_mark_eV": -0.3}, "Au 5d": {"electrons_per_atom": 9.7, "centre_eV": -4.75, "lower_mark_eV": -5.7, "upper_mark_eV": -3.7}, "Zn 3d": {"electrons_per_atom": 10.0, "centre_eV": -7.45, "lower_mark_eV": -7.6, "upper_mark_eV": -7.1}}, "states_at_the_fermi_level_per_eV_per_atom": 0.4, "mean_states_per_eV_per_atom_in_ranges_from_the_fermi_level": {"−1.5 to 0 eV": 0.32, "−0.3 to 0 eV": 0.38, "0 to 0.3 eV": 0.42, "0 to 1.5 eV": 0.36}, "shares_at_the_fermi_level_percent": {"Y 4d": 26, "Ca 3d": 13, "Au 5d": 7, "the rest": 53}, "states_at_the_fermi_level_per_eV_per_atom_of_its_element": {"Ca 3d": 0.42, "Y 4d": 0.85, "Au 5d": 0.056, "Zn 3d": 0.004}}, "ground_state": {"method": "r²SCAN", "program": "our DFT code", "energy_above_hull_meV_per_atom": 106, "magnetic_order": "none"}, "notes_on_the_results": {"notes": ["Within 1.5 eV of the Fermi level the density of states, per eV and atom and averaged over about 0.1 eV, is highest (0.45) at +0.65 eV. Within 1.5 eV of the Fermi level it is lowest (0.23) at the upper end of that range.", "The rest of the states lies in shells that aren't named, such as most elements' outer s, or in no orbital, as between the atoms. At the Fermi level it is so large that the named shells are a poor description. Most metals' empty p shells aren't projected on, so their neighbours' counts and shares take in part of that weight."]}, "run_times": {"this_property": ["Our DFT code, r²SCAN single point with density of states, 2 runs (8 atoms, 384 k-points, 1,960-point k-mesh for the density of states): 17 to 22 s each on 16 vCPUs.", "Of these, the runs added for the analysis of the shells (methods run: r²SCAN) used 5.9 vCPU-minutes.", "Of these, the runs added for the analysis of the Fermi level (methods run: r²SCAN) used 4.5 vCPU-minutes.", "A calculation may also rest on runs that weren't added for it."]}}